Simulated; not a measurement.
{"material": "amorphous Ti₇₂Al₂₂Zr₆ oxide", "family": "amorphous high-κ oxides", "design": {"base": "Ti", "second": "Zr", "second_percent": 6, "third": "Al", "third_percent": 22, "fourth": null, "fourth_percent": 0, "nitrogen": 0}, "nominal_atomic_percent": {"Al": 7.61, "O": 65.4, "Ti": 24.91, "Zr": 2.08}, "method": "One cell of this glass, which learned potentials quenched from the melt and DFT then relaxed. One cell's values scatter about the glass's. Springs kept the hot anions from pairing. So fast a quench leaves more disorder than a real glass has, and the composition may really crystallise or unmix. VASP then calculated the cells in r²SCAN+rVV10 at one k-point, without spin. A cell counts as relaxed if no force is over 0.15 eV/Å. A learned potential proposes how the ions follow a strain or a field, and directions in which it slides are pinned. That can leave one cell's modulus a fifth too high. The moduli are Voigt's averages, an upper bound. Neighbours are counted within 1.32 times the cation's usual distance to its three nearest anions, and their means are over the cations. The mean bond length averages each kind of bond's median. The formation energy is from the elements' crystals and molecules, whose runs had their own cutoff and k-meshes, with no correction. The electrons' responses are plain r²SCAN's. The spectrum is of independent electrons on a finer mesh, with the empty bands raised by HSE06's shift. Tauc's line is fitted where α is 30,000 to 200,000 per cm, and no gap is given where it ends well below the cells' lowest transitions. The index is at 633 nm, from ε∞ in a finite field, with that spectrum's dispersion.", "check_against_measurements": {"summary": "Against measurements on dense films and bulk glasses of oxides and oxynitrides, this method's mean error, and its root-mean-square error in a change, were: density 1% low and 5% (45 cases); Young's modulus 18% low and 21% (29 cases); index 1% high and 3% (34 cases); dielectric constant κ 3% low and 37% (76 cases); Tauc gap 13% low and 23% (31 cases, and 1 with no value). Over amorphous materials of all sorts, they were 1% high and 2% for 50 bond lengths, and 1% high and 13% for 53 coordination numbers. No formation energy or thermal conductivity was compared.", "properties": {"density": {"bar": "met", "least_change_taken_as_resolved": "12%"}, "Young's modulus": {"bar": "missed, with an error in a change of 21% (23% among films), against a bar of 11% and 64% for predicting no change", "least_change_taken_as_resolved": "26%"}, "refractive index": {"bar": "missed, with an error in a change of 4.1% among films, against a bar of 3.5% and 19% for predicting no change", "least_change_taken_as_resolved": "7%"}, "dielectric constant κ": {"bar": "missed, with an error in a change of 37% (45% among films), against a bar of 15% and 90% for predicting no change", "least_change_taken_as_resolved": "57%"}, "Tauc gap": {"bar": "missed, with an error in a change of 23%, against a bar of 9% and 39% for predicting no change", "least_change_taken_as_resolved": "26%"}, "mean bond length": {"bar": "missed, with an error in a change of 2.7% among films, against a bar of 2% and 22% for predicting no change", "least_change_taken_as_resolved": "4%"}, "mean coordination number": {"bar": "missed, with an error in a change of 13% (15% among films), against a bar of 10% and 69% for predicting no change", "least_change_taken_as_resolved": "17%"}}}, "atoms_in_the_cell": {"Al": 6, "O": 65, "Ti": 25, "Zr": 3}, "density_g_per_cm3": 3.984, "youngs_modulus_gpa": 144.605, "mean_coordination": 5.765, "mean_bond_length_angstrom": 1.953, "formation_energy_ev_per_atom": -3.321, "bulk_modulus_gpa": 109.842, "shear_modulus_gpa": 56.461, "failures": [], "structure_from_the_learned_potential": {"cubic_cell_side_angstrom": 10.361, "positions_angstrom": {"Al": [[6.045, 9.654, 2.788], [0.189, 5.138, 0.003], [0.698, 4.475, 5.444], [3.076, 1.316, 2.457], [10.353, 6.579, 8.024], [8.607, 9.062, 1.543]], "O": [[9.694, 0.13, 7.65], [3.069, 7.766, 10.123], [8.183, 8.567, 5.815], [0.395, 2.714, 4.978], [2.93, 4.402, 1.013], [6.933, 0.005, 1.199], [1.198, 5.969, 6.597], [2.174, 0.253, 3.836], [7.34, 9.729, 8.658], [10.057, 4.83, 8.602], [9.933, 0.096, 4.39], [5.242, 9.007, 6.962], [9.504, 0.264, 1.714], [6.871, 2.1, 9.427], [1.334, 1.455, 9.328], [5.238, 8.251, 3.993], [0.609, 6.747, 9.671], [4.87, 9.837, 9.47], [6.531, 5.648, 3.851], [4.862, 3.932, 9.798], [8.873, 5.336, 0.646], [1.127, 6.082, 1.58], [9.069, 5.786, 3.298], [0.772, 9.359, 9.941], [1.359, 0.895, 6.498], [4.004, 2.077, 8.385], [0.607, 8.276, 7.433], [6.427, 5.662, 1.233], [0.755, 3.477, 0.293], [9.212, 2.545, 7.408], [7.947, 7.998, 0.298], [4.545, 4.833, 2.708], [5.879, 7.44, 9.176], [7.734, 8.88, 3.083], [1.42, 1.131, 1.696], [8.566, 6.829, 8.246], [6.956, 3.757, 6.548], [6.462, 2.926, 1.661], [2.888, 9.724, 7.969], [2.046, 8.9, 2.104], [6.145, 1.498, 7.217], [7.173, 4.695, 8.877], [5.293, 3.213, 4.75], [3.459, 6.968, 2.751], [6.195, 6.648, 6.328], [3.059, 8.59, 5.212], [2.474, 4.672, 8.683], [5.58, 8.23, 1.565], [2.867, 2.712, 3.544], [3.388, 7.119, 7.29], [10.14, 8.257, 2.019], [4.07, 5.853, 5.225], [3.875, 1.103, 5.839], [2.303, 3.736, 6.079], [1.316, 5.247, 3.935], [4.357, 0.003, 2.677], [8.107, 0.925, 5.969], [4.742, 4.465, 7.226], [8.954, 2.788, 1.481], [7.874, 3.089, 4.047], [6.584, 0.512, 4.074], [9.414, 4.91, 5.999], [3.858, 2.096, 1.027], [9.009, 1.219, 9.82], [0.589, 7.812, 4.56]], "Ti": [[4.815, 3.695, 1.207], [8.016, 0.985, 8.117], [7.598, 1.721, 0.728], [4.46, 0.571, 7.422], [3.062, 5.159, 7.105], [8.187, 9.853, 4.628], [5.389, 6.592, 2.682], [2.414, 2.057, 5.187], [8.679, 4.28, 7.472], [10.031, 1.386, 5.999], [1.387, 7.95, 0.48], [3.355, 8.953, 3.4], [6.76, 2.169, 5.068], [4.697, 7.605, 5.757], [5.687, 4.844, 5.439], [0.062, 1.777, 0.538], [6.234, 8.945, 10.3], [3.968, 8.342, 8.707], [0.637, 10.074, 2.777], [0.16, 6.682, 3.133], [1.032, 10.243, 8.303], [5.789, 3.247, 8.234], [1.596, 7.74, 6.054], [7.508, 6.106, 10.048], [2.684, 5.221, 2.61]], "Zr": [[7.216, 8.044, 7.434], [7.865, 4.408, 2.472], [2.705, 2.991, 9.755]]}}, "structure_relaxed_by_dft": {"cubic_cell_side_angstrom": 10.365, "positions_angstrom": {"Al": [[6.037, 9.656, 2.797], [0.19, 5.134, 10.358], [0.714, 4.47, 5.444], [3.067, 1.304, 2.46], [10.354, 6.579, 8.026], [8.602, 9.058, 1.55]], "O": [[9.701, 0.151, 7.654], [3.097, 7.744, 10.133], [8.215, 8.567, 5.82], [0.396, 2.716, 4.998], [2.917, 4.376, 1.031], [6.924, 0.002, 1.202], [1.207, 5.98, 6.604], [2.167, 0.25, 3.832], [7.34, 9.741, 8.647], [10.048, 4.831, 8.601], [9.925, 0.096, 4.378], [5.256, 9.008, 6.946], [9.492, 0.26, 1.702], [6.877, 2.113, 9.437], [1.323, 1.445, 9.331], [5.238, 8.257, 3.995], [0.633, 6.735, 9.669], [4.877, 9.854, 9.455], [6.528, 5.659, 3.844], [4.864, 3.942, 9.821], [8.883, 5.344, 0.641], [1.138, 6.094, 1.587], [9.091, 5.765, 3.314], [0.78, 9.353, 9.943], [1.36, 0.866, 6.481], [4.009, 2.08, 8.398], [0.594, 8.275, 7.444], [6.454, 5.689, 1.233], [0.748, 3.475, 0.282], [9.21, 2.556, 7.398], [7.937, 8.009, 0.297], [4.552, 4.839, 2.692], [5.871, 7.46, 9.175], [7.718, 8.88, 3.084], [1.406, 1.13, 1.7], [8.569, 6.849, 8.268], [6.975, 3.77, 6.538], [6.459, 2.937, 1.665], [2.901, 9.73, 7.962], [2.039, 8.905, 2.094], [6.155, 1.531, 7.223], [7.174, 4.705, 8.868], [5.291, 3.219, 4.764], [3.465, 6.973, 2.759], [6.207, 6.647, 6.329], [3.064, 8.57, 5.205], [2.476, 4.668, 8.704], [5.57, 8.244, 1.563], [2.877, 2.703, 3.55], [3.4, 7.125, 7.294], [10.134, 8.262, 2.029], [4.08, 5.857, 5.222], [3.876, 1.109, 5.853], [2.313, 3.738, 6.09], [1.326, 5.254, 3.942], [4.346, 10.357, 2.678], [8.107, 0.923, 5.967], [4.752, 4.469, 7.231], [8.95, 2.793, 1.481], [7.866, 3.091, 4.036], [6.58, 0.507, 4.077], [9.438, 4.925, 5.994], [3.844, 2.068, 1.017], [9.006, 1.226, 9.827], [0.598, 7.82, 4.564]], "Ti": [[4.796, 3.674, 1.214], [8.013, 0.991, 8.129], [7.59, 1.725, 0.736], [4.479, 0.587, 7.444], [3.059, 5.154, 7.125], [8.184, 9.856, 4.63], [5.396, 6.597, 2.678], [2.422, 2.044, 5.193], [8.679, 4.286, 7.451], [10.032, 1.371, 6.006], [1.412, 7.943, 0.471], [3.345, 8.939, 3.396], [6.76, 2.174, 5.064], [4.699, 7.608, 5.761], [5.698, 4.853, 5.45], [0.041, 1.781, 0.549], [6.224, 8.958, 10.309], [3.973, 8.337, 8.712], [0.625, 10.08, 2.769], [0.164, 6.689, 3.137], [1.042, 10.24, 8.31], [5.81, 3.279, 8.256], [1.591, 7.754, 6.065], [7.519, 6.119, 10.056], [2.69, 5.223, 2.616]], "Zr": [[7.224, 8.048, 7.423], [7.874, 4.421, 2.461], [2.696, 2.976, 9.771]]}}, "run_times": ["melt and quench on the learned potential PET-MAD-S 1.6 (with VASP's single points, to correct its pressure), 6 runs (99 to 104 atoms): 9,390 to 10,604 s each on 4 vCPUs (AMD EPYC).", "r²SCAN+rVV10 relaxation in VASP, 6 runs (99 to 104 atoms): 295 to 2,698 s each on 16 vCPUs (AMD EPYC, Intel Xeon).", "r²SCAN response to a field in VASP, 4 runs (101 to 104 atoms): 1,809 to 2,484 s each on 16 vCPUs (AMD EPYC).", "r²SCAN+rVV10 force constants in VASP, 4 runs (101 to 104 atoms): 826 to 5,542 s each on 16 vCPUs (AMD EPYC).", "r²SCAN+rVV10 elastic constants in VASP, 6 runs (99 to 104 atoms): 1,132 to 4,768 s each on 16 vCPUs (AMD EPYC, Intel Xeon).", "HSE06 levels in VASP, 4 runs (101 to 104 atoms): 165 to 607 s each on 16 vCPUs (AMD EPYC, Intel Xeon).", "r²SCAN optical spectrum in VASP, 4 runs (101 to 104 atoms): 522 to 1,283 s each on 16 vCPUs (AMD EPYC, Intel Xeon)."]}